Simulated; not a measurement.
{"formula": "Mg6GaAl", "space_group": "Amm2", "property": "optical response and colour of a metal", "method": {"name": "r²SCAN", "program": "dft", "known_error": "In our tests on 21 metals, its reflectance near 633 nm missed the measured one by 4 percentage points in the median, but by 19 to 28 in copper, TiN and AuAl₂, and in an earlier test by 38 in VN."}, "notes": ["The spectrum is that of independent particles, without local fields or spin–orbit coupling. The free electrons' damping isn't calculated, but taken as 0.1 eV. The transitions between bands are smeared by 0.1 eV, and their lifetimes, which would smooth peaks and dips, are left out.", "A reflectance is a flat surface's at normal incidence, and the colour is that of its mirror reflection in daylight. They and ε are means over polarisations. The film is free-standing and has that mean ε, and the sunlight is AM1.5G. The sphere is far smaller than the wavelength, and a value for a range is a mean over photon energy.", "The lowest plasmon is taken as the first energy at which ε₁ rises through zero with an ε₂ under 2, or under 5 if that zero is sharp. The strongest peak of energy loss can lie far higher. Over 8 eV ε₁ often grazes zero, so the plasmon can be many eV wide, and another zero could have counted. Its energy hasn't been tested against measurement."], "caution": "The crystal's structure or ground state is in some doubt; see the notes after the results.", "structure": {"cell": {"a": 5.052, "b": 6.123, "c": 10.651}, "sites": [["Mg", "2a", 0, 0, 0], ["Mg", "2b", 0.5, 0, 0.1684], ["Mg", "4d", 0, 0.2462, 0.7471], ["Mg", "4e", 0.5, 0.2455, 0.4214], ["Ga", "2a", 0, 0, 0.4993], ["Al", "2b", 0.5, 0, 0.6704]], "relaxed_in": "r²SCAN", "starting_structure": "a calculated one from the Alexandria database"}, "values": {"unscreened_plasma_energy_of_free_electrons_eV": 6.7, "least_unscreened_plasma_energy_over_polarisations_eV": 6.43, "polarisation_of_plasmon_and_onset": "none, as they are those of the mean ε", "lowest_plasmon_eV": 12.08, "interband_onset_eV": null, "reflectance_percent": {"450 nm": 88, "550 nm": 87, "633 nm": 87, "650 nm": 87}, "permittivity_at_633_nm": {"ε1": -36, "ε2": 18}, "interband_ε2": {"0.5 eV": 154, "0.75 eV": 106, "1 eV": 68, "1.25 eV": 61, "1.5 eV": 36, "2 eV": 16, "3 eV": 4.4, "5 eV": 0.78}, "plasmonic_quality_−ε1/ε2_at_633_nm": 2.0, "colour_CIELAB": {"L*": 95, "a*": 0, "b*": 0, "C*": 0}, "sunlight_absorbed_by_an_opaque_piece_percent": 13, "daylight_through_a_10_nm_film_percent": 16, "width_of_hyperbolic_range_eV": 0.0, "absorption_of_a_small_sphere_in_water_um2_per_um3": {"400 to 700 nm": 4.8, "700 to 1350 nm": 1.4}, "mean_interband_ε2_from_800_to_2500_nm": 80}, "ground_state": {"method": "r²SCAN", "program": "dft", "energy_above_hull_meV_per_atom": 66, "magnetic_order": "none"}, "notes_on_the_results": {"notes": ["The free electrons' plasma energy is 6.70 eV (7.0 along a, 6.4 along b and 6.7 along c). With the transitions between bands, the lowest plasmon lies at 12.08 eV, where the mean ε₁ rises through zero and ε₂, with the free electrons' part, is 0.07.", "The mean ε₂ of the transitions between bands is already over 1 at 0.3 eV, the lowest energy that is looked at, so no onset is given. But it falls under 1 higher up. Counting only energies below 5 eV, it stays there longest from 4.66 eV, and that stretch lasts up to 20 eV, as far as is looked. A clear window, in which it stays under 1 just above the plasmon, is looked for only where the plasmon lies under 5 eV.", "At 633 nm, depending on the polarisation, it reflects 90% along a, 84% along b and 87% along c, a contrast of 5 points by the unrounded values.", "The absorption of a small sphere of it in water has no strong, clear peak between 0.5 and 5 eV, but rises to 120 μm² per μm³ by 5 eV. The sphere's plasmon needs ε₁ near −3.5 and a small ε₂.", "The remaining notes are on the crystal's structure and ground state.", "Another structure of this formula, one from Alexandria in space group P4/mmm, lies 33 meV per atom below the crystal."]}, "run_times": {"this_property": ["r²SCAN single point with independent-particle optics (8 atoms, 360 k-points, 180-point k-mesh for the optics, 91 bands, k·p interpolation between the k-points): 2.0 min on 4 vCPUs (Intel Xeon)."]}}